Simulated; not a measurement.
{"formula": "RhTeS2", "space_group": "R-3m", "property": "optical response and colour of a metal", "method": {"name": "r²SCAN", "program": "dft", "known_error": "In our tests on 21 metals, its reflectance near 633 nm missed the measured one by 4 percentage points in the median, but by 19 to 28 in copper, TiN and AuAl₂, and in an earlier test by 38 in VN."}, "notes": ["The spectrum is that of independent particles, without local fields or spin–orbit coupling. The free electrons' damping isn't calculated, but taken as 0.1 eV. The transitions between bands are smeared by 0.1 eV, and their lifetimes, which would smooth peaks and dips, are left out.", "A reflectance is a flat surface's at normal incidence, and the colour is that of its mirror reflection in daylight. They and ε are means over polarisations. The film is free-standing and has that mean ε, and the sunlight is AM1.5G. The sphere is far smaller than the wavelength, and a value for a range is a mean over photon energy. The dip is the lowest clear local minimum from 390 to 750 nm, and its place is only rough.", "The lowest plasmon is taken as the first energy at which ε₁ rises through zero with an ε₂ under 2, or under 5 if that zero is sharp. The strongest peak of energy loss can lie far higher. Over 8 eV ε₁ often grazes zero, so the plasmon can be many eV wide, and another zero could have counted. Its energy hasn't been tested against measurement."], "values": {"unscreened_plasma_energy_of_free_electrons_eV": 4.04, "least_unscreened_plasma_energy_over_polarisations_eV": 1.84, "polarisation_of_plasmon_and_onset": "across c", "lowest_plasmon_eV": 20.73, "interband_onset_eV": 0.45, "reflectance_percent": {"450 nm": 46, "550 nm": 44, "633 nm": 52, "650 nm": 52}, "permittivity_at_633_nm": {"ε1": 2.3, "ε2": 20}, "dip_in_reflectance": {"wavelength_nm": 490, "reflectance_percent": 41}, "interband_ε2": {"0.5 eV": 2.3, "0.75 eV": 7.2, "1 eV": 12, "1.25 eV": 16, "1.5 eV": 19, "2 eV": 19, "3 eV": 12, "5 eV": 7.9}, "colour_CIELAB": {"L*": 73, "a*": 6, "b*": 2, "C*": 6}, "sunlight_absorbed_by_an_opaque_piece_percent": 50, "daylight_through_a_10_nm_film_percent": 30, "width_of_hyperbolic_range_eV": 0.42, "absorption_of_a_small_sphere_in_water_um2_per_um3": {"400 to 700 nm": 16, "700 to 1350 nm": 6.4}, "mean_interband_ε2_from_800_to_2500_nm": 12}, "structure": {"cell": {"a": 3.571, "c": 23.022}, "sites": [["Rh", "3a", 0, 0, 0], ["Te", "3b", 0, 0, 0.5], ["S", "6c", 0, 0, 0.3847]], "relaxed_in": "r²SCAN", "starting_structure": "a calculated one from the Alexandria database"}, "ground_state": {"method": "r²SCAN", "program": "dft", "energy_above_hull_meV_per_atom": 92, "magnetic_order": "none"}, "notes_on_the_results": {"notes": ["The free electrons' plasma energy is 4.04 eV (4.8 across c and 1.8 along c). The plasmon is given for light polarised across c, where the crystal conducts best. That polarisation's ε₁ first rises through zero at 1.13 eV, but with an ε₂ of 12 that is too damped to count as a plasmon. The lowest zero that is sharp, or has little loss, is the plasmon at 20.73 eV.", "Up to 8 eV, the mean ε₂ of the transitions between bands has local peaks of 21 at 1.8 eV, 16 at 3.2 eV and 4.7 at 6.8 eV. For light polarised across c, the ε₂ of the transitions between bands first reaches 1 at 0.45 eV. A clear window, in which it stays under 1 just above the plasmon, is looked for only where the plasmon lies under 5 eV.", "At 633 nm, by axis, ε is −0.25 + 15i across c and 7.4 + 29i along c. Depending on the polarisation, it reflects 50% across c and 56% along c, a contrast of 7 points by the unrounded values.", "The absorption of a small sphere of it in water has no strong, clear peak between 0.5 and 5 eV, but rises to 55 μm² per μm³ by 5 eV. The sphere's plasmon needs ε₁ near −3.5 and a small ε₂.", "From 0.38 eV to 0.80 eV the crystal is hyperbolic: ε₁ is negative for one polarisation and positive for another, and in both larger in size than ε₂. The loss matters least at 0.54 eV, where ε is −53 + 16i across c and 20 + 6.1i along c. Its lower end is set by the positive ε₁, and just beyond it ε is 7.9 + 8.7i along c. Its upper end is set by the negative ε₁, and just beyond it ε is −12 + 13i across c."]}, "run_times": {"this_property": ["r²SCAN single point with independent-particle optics (4 atoms, 722 k-points, 361-point k-mesh for the optics, 53 bands, k·p interpolation between the k-points): 38 s on 4 vCPUs (Intel Xeon)."]}}